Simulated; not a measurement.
{"formula": "CoO2", "space_group": "C2/m", "property": "plasma frequency and Fermi velocity", "method": {"name": "r²SCAN+U (U = 2.3 eV on Co)", "program": "The DFT code and BoltzTraP2 26.3.1", "known_error": "In our tests on 28 metals, its plasma frequencies missed the measured ones by 13% in the median and were mostly too high, most of all in the magnets Fe and FeSn, at 1.7 and 2.6 times the measured."}, "notes": ["BoltzTraP2 interpolated the bands from 912 irreducible k-points. The sums over the Fermi surface are at 300 K, without spin–orbit coupling. The plasma frequency is Drude's, unscreened. All electrons are taken to have one mean free path λ, which isn't calculated. Correlations that make electrons heavier are left out.", "These figures depend on the U, and this method can leave a real Mott insulator metallic.", "These are the figures of the magnetic order that is given, and can change much with that order.", "The remaining notes are on the crystal's structure and ground state.", "A crystal with this formula and space group has been made, but this one began from another, predicted structure, and needn't have the same arrangement of atoms.", "r²SCAN+U can choose the wrong magnetic order, or give one to a crystal that really has none."], "caution": "Some of these results are doubtful; see the notes after them.", "values": {"plasma_frequency_eV": 1.16, "rms_fermi_velocity_1e5_m_per_s": 1.81, "resistivity_times_mean_free_path_1e-16_ohm_m2": 69.1, "lowest_plasma_frequency_eV": 0.09, "highest_plasma_frequency_eV": 1.8, "resistivity_times_mean_free_path_along_best_axis_1e-16_ohm_m2": 29.1, "resistivity_times_mean_free_path_along_worst_axis_1e-16_ohm_m2": null}, "structure": {"cell": {"a": 13.274, "b": 2.839, "c": 4.271, "beta": 91.08}, "sites": [["Co", "2a", 0, 0, 0], ["Co", "4i", 0.3417, 0, 0.4897], ["O", "4i", 0.1034, 0, 0.2897], ["O", "4i", 0.2244, 0, 0.7154], ["O", "4i", 0.4414, 0, 0.2081]], "relaxed_in": "r²SCAN+U (U = 2.3 eV on Co)", "starting_structure": "a guess, made by putting other elements into another crystal's structure, and relaxing or resizing it with learned potentials"}, "ground_state": {"method": "r²SCAN+U", "program": "dft", "energy_above_hull_meV_per_atom": 151, "magnetic_order": "antiferromagnetic"}, "notes_on_the_results": {"notes": ["The plasma frequency is 1.80 eV along c, 0.88 along b and 0.09 along a, with a root mean square of 1.16. On their own k-mesh, these sums have 0.14 states per eV and atom at the Fermi level.", "The resistivity times λ is 29.1 × 10⁻¹⁶ Ω m² along c, 112 along b and 7200 along a, with a harmonic mean of 69.1. A product of over 999 isn't given as a value, since it is only rough, and the k-mesh's noise can make it far too low.", "A plasma frequency under 0.2 eV may be mostly the k-mesh's noise.", "In this method it has few carriers, whose number rests on a slight overlap of the bands, so these figures are only rough.", "The remaining notes are on the crystal's structure and ground state.", "Another structure of this formula, one from our own calculations in space group Pnnm, lies 23 meV per atom below the crystal.", "The crystal comes out as a metal with its U, which suits insulators: a U favours moments, and an order of charges or orbitals that would open a gap can be missed."]}, "run_times": {"this_property": ["r²SCAN+U single point with band energies, 6 runs (18 atoms, 640 k-points, spin-polarised): from 29 s (bands at 133 k-points) to 68 s (bands at 345 k-points) on 16 vCPUs (AMD EPYC), summing to 4.5 min.", "BoltzTraP2, band interpolation and Boltzmann transport, 3 runs (18 atoms, 6 bands): from 4 s (133 irreducible k-points) to 7 s (912 irreducible k-points) on 4 vCPUs (AMD EPYC), summing to 15 s.", "Together these used 74 vCPU-minutes."]}}